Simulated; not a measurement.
{"formula": "Y2Zn5Al3", "space_group": "P-4m2", "property": "optical response and colour of a metal", "method": {"name": "r²SCAN", "program": "dft", "known_error": "In our tests on 21 metals, its reflectance near 633 nm missed the measured one by 4 percentage points in the median, but by 19 to 28 in copper, TiN and AuAl₂, and in an earlier test by 38 in VN."}, "notes": ["The spectrum is that of independent particles, without local fields or spin–orbit coupling. The free electrons' damping isn't calculated, but taken as 0.1 eV. The transitions between bands are smeared by 0.1 eV, and their lifetimes, which would smooth peaks and dips, are left out.", "A reflectance is a flat surface's at normal incidence, and the colour is that of its mirror reflection in daylight. They and ε are means over polarisations. The film is free-standing and has that mean ε, and the sunlight is AM1.5G. The sphere is far smaller than the wavelength, and a value for a range is a mean over photon energy. The dip is the lowest clear local minimum from 390 to 750 nm, and its place is only rough.", "The lowest plasmon is taken as the first energy at which ε₁ rises through zero with an ε₂ under 2, or under 5 if that zero is sharp. The strongest peak of energy loss can lie far higher. Over 8 eV ε₁ often grazes zero, so the plasmon can be many eV wide, and another zero could have counted. Its energy hasn't been tested against measurement."], "values": {"unscreened_plasma_energy_of_free_electrons_eV": 5.04, "least_unscreened_plasma_energy_over_polarisations_eV": 4.78, "polarisation_of_plasmon_and_onset": "none, as they are those of the mean ε", "lowest_plasmon_eV": 13.53, "interband_onset_eV": null, "reflectance_percent": {"450 nm": 57, "550 nm": 58, "633 nm": 57, "650 nm": 57}, "permittivity_at_633_nm": {"ε1": -0.61, "ε2": 23}, "dip_in_reflectance": {"wavelength_nm": 420, "reflectance_percent": 56}, "interband_ε2": {"0.5 eV": 54, "0.75 eV": 24, "1 eV": 19, "1.25 eV": 25, "1.5 eV": 32, "2 eV": 23, "3 eV": 19, "5 eV": 6.8}, "plasmonic_quality_−ε1/ε2_at_633_nm": 0.03, "colour_CIELAB": {"L*": 80, "a*": -1, "b*": 1, "C*": 1}, "sunlight_absorbed_by_an_opaque_piece_percent": 38, "daylight_through_a_10_nm_film_percent": 19, "width_of_hyperbolic_range_eV": 0.0, "absorption_of_a_small_sphere_in_water_um2_per_um3": {"400 to 700 nm": 13, "700 to 1350 nm": 5.1}, "mean_interband_ε2_from_800_to_2500_nm": 27}, "structure": {"cell": {"a": 4.156, "c": 10.585}, "sites": [["Y", "2g", 0, 0.5, 0.2444], ["Zn", "1a", 0, 0, 0], ["Zn", "1b", 0.5, 0.5, 0], ["Zn", "1c", 0.5, 0.5, 0.5], ["Zn", "2g", 0, 0.5, 0.8731], ["Al", "1d", 0, 0, 0.5], ["Al", "2g", 0, 0.5, 0.6465]], "relaxed_in": "r²SCAN", "starting_structure": "a calculated one from the Alexandria database"}, "ground_state": {"method": "r²SCAN", "program": "dft", "energy_above_hull_meV_per_atom": 66, "magnetic_order": "none"}, "notes_on_the_results": {"notes": ["The free electrons' plasma energy is 5.04 eV (5.2 across c and 4.8 along c). The mean ε₁ first rises through zero at 1.14 eV, but with an ε₂ of 22 that is too damped to count as a plasmon. The lowest zero that is sharp, or has little loss, is the plasmon at 13.53 eV.", "Up to 8 eV, the mean ε₂ of the transitions between bands has a local peak of 32 at 1.5 eV. It is already over 1 at 0.3 eV, the lowest energy that is looked at, so no onset is given. A clear window, in which it stays under 1 just above the plasmon, is looked for only where the plasmon lies under 5 eV.", "The absorption of a small sphere of it in water has no strong, clear peak between 0.5 and 5 eV, but rises to 66 μm² per μm³ by 5 eV. The sphere's plasmon needs ε₁ near −3.5 and a small ε₂.", "From 1.07 eV to 1.50 eV, ε₁ is negative for one polarisation and positive for another, and that is the widest of several such stretches. But to count as hyperbolic it has to be larger in size than ε₂ in both, and no such range is 0.05 eV wide. Within that stretch it comes nearest at 1.19 eV, where ε is 8.1 + 25i across c and −7.3 + 21i along c.", "The remaining notes are on the crystal's structure and ground state.", "Another structure of this formula, one from Alexandria in space group Ibam, lies 38 meV per atom below the crystal."]}, "run_times": {"this_property": ["r²SCAN single point with independent-particle optics (10 atoms, 324 k-points, 162-point k-mesh for the optics, 111 bands, k·p interpolation between the k-points): 2.6 min on 4 vCPUs (Intel Xeon)."]}}